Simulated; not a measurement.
{"formula": "CuS2O6F2", "space_group": "P-1", "property": "dielectric response", "method": {"name": "r²SCAN+rVV10 finite displacements for the vibrations and the Born charges, by forces and Berry phases, and HSE06 perturbation theory for the electronic permittivity, at 0 K, in its magnetic order", "program": "dft", "known_error": "In our tests of this method on magnetic insulators in which HSE06 gave a value, most of them with a U, the electronic permittivity was typically 5% from the measured one (12 crystals, whose mean errors reached 10%), and the static one typically 7% (15, many measured at room temperature, whose mean errors reached 21%), but no tested crystal was made of layers or chains."}, "notes": ["Perturbation theory here doesn't take r²SCAN with spin, so the electronic permittivity is HSE06's, on the same structure.", "The indices and the reflectance, at normal incidence, hold well below the gap and above the vibrations, and the polarisability is by Clausius and Mossotti's relation. A single permittivity is a mean over directions, and the single index and the reflectance follow from the mean electronic permittivity. The principal indices are listed lowest first, and the birefringence is their spread.", "Tensors have x along a and y in the plane of a and b, and a Born tensor is that of the atom at its site's listed position, with a row for each direction of the field. An element's sites are numbered in the structure's order.", "The listed frequencies are harmonic, at Γ and transverse, with each degenerate set given once. Stability away from Γ wasn't calculated.", "The remaining notes are on the crystal's structure and ground state.", "Without a U, the gap in r²SCAN+rVV10 of a compound with moments on an open d shell can be several times too narrow.", "r²SCAN+rVV10 can choose the wrong magnetic order, or give one to a crystal that really has none."], "caution": "Some of these results are doubtful; see the notes after them.", "values": {"static_permittivity": 4.23, "electronic_permittivity": 2.37, "ionic_permittivity": 1.86, "refractive_index": 1.54, "principal_refractive_indices": [1.478, 1.551, 1.59], "birefringence": 0.112, "reflectance_below_the_gap": 0.045, "electronic_polarisability_Å3_per_formula_unit": 10.5, "static_permittivity_tensor": [[4.6, 0.36, -0.04], [0.36, 4.56, -0.18], [-0.04, -0.18, 3.54]], "electronic_permittivity_tensor": [[2.52, -0.02, 0], [-0.02, 2.38, 0.07], [0, 0.07, 2.21]], "born_charges_e": [{"site": "Cu", "mean": 2.22, "tensor": [[2.66, -0.25, 0.04], [0.22, 2.22, 0.11], [-0.01, 0.2, 1.79]]}, {"site": "S", "mean": 3.73, "tensor": [[4.2, 0.81, 0.02], [-0.53, 3.62, 0.26], [-0.14, 0.2, 3.39]]}, {"site": "O1", "mean": -1.38, "tensor": [[-2.28, 0.18, 0.54], [0.48, -0.96, -0.27], [0.57, -0.2, -0.89]]}, {"site": "O2", "mean": -1.22, "tensor": [[-1.05, 0.14, -0.04], [0.34, -1.83, 0.27], [0.01, 0.2, -0.79]]}, {"site": "O3", "mean": -1.35, "tensor": [[-1.69, -0.94, -0.52], [-0.46, -1.48, -0.31], [-0.39, -0.4, -0.88]]}, {"site": "F", "mean": -0.9, "tensor": [[-0.51, -0.07, -0.03], [0.06, -0.46, -0.01], [-0.05, 0.1, -1.72]]}], "infrared_active_frequencies_cm-1": [93, 119, 157, 186, 255, 318, 412, 425, 540, 591, 622, 794, 1067, 1170, 1285], "permittivity_that_each_adds": [0.12, 0.17, 0.46, 0.09, 0.27, 0.06, 0.03, 0.02, 0.06, 0.05, 0.04, 0.14, 0.06, 0.19, 0.11], "other_optical_frequencies_cm-1": [93, 103, 132, 159, 172, 280, 410, 427, 549, 584, 604, 840, 1101, 1142, 1288], "highest_polar_longitudinal_frequency_cm-1": 1371}, "structure": {"cell": {"a": 4.749, "b": 4.929, "c": 6.752, "alpha": 92.41, "beta": 91.25, "gamma": 117.43}, "sites": [["Cu", "1a", 0, 0, 0], ["S", "2i", 0.34, 0.6754, 0.7682], ["O", "2i", 0.0607, 0.706, 0.8243], ["O", "2i", 0.3242, 0.3846, 0.8038], ["O", "2i", 0.3619, 0.0547, 0.1734], ["F", "2i", 0.3276, 0.6863, 0.5382]], "relaxed_in": "r²SCAN+rVV10", "starting_structure": "a calculated one from the Alexandria database"}, "ground_state": {"method": "r²SCAN+rVV10", "program": "dft", "energy_above_hull_meV_per_atom": 0, "magnetic_order": "antiferromagnetic"}, "notes_on_the_results": {"notes": ["Light that passes straight through the layers has indices of 1.542 and 1.590, which differ by 0.048.", "For a field straight across the layers the static permittivity is 3.54. Of the 1.86 that the ions add to the mean permittivity, 0.46 comes from the vibration at 157 cm⁻¹ (kinetic energy 56% Cu and 33% O), 0.27 from that at 255 cm⁻¹ (64% Cu, 18% F and 14% O) and 0.19 from that at 1170 cm⁻¹ (58% O and 42% S). The lowest vibration that adds 0.1 or more is at 93 cm⁻¹ (49% O and 43% F), and adds 0.12. The polar vibrations' mean frequency, weighted by what each adds and taken over inverse squares, is 187 cm⁻¹.", "The lowest optical vibration's kinetic energy is 60% O, 24% F and 16% S, and the highest one's 56% O and 44% S.", "Where the gap without exact exchange is narrow or closed, as it is here, HSE06's electronic permittivity can be far off.", "Whether it has a gap depends on its magnetic state, since it is a metal in at least one other that was tried.", "The structure's symmetry forbids piezoelectricity.", "For comparison, the crystal was relaxed again and calculated wholly in PBEsol, with a U of 7 eV on Cu, without dispersion forces. Its volume there is 23.0% larger. Its gap on the k-mesh is then 2.15 eV. That gives a mean electronic permittivity of 2.32 and a static one of 3.99, with the lowest vibration at 69 cm⁻¹. That relaxation, and any run in PBEsol with phonons or Berry phases, count in this record's times, but not in its values.", "The remaining notes are on the crystal's structure and ground state.", "The crystal's relaxation began in space group P-3 with 11 atoms in the primitive cell, and didn't keep that symmetry."]}, "run_times": {"this_property": ["r²SCAN+rVV10 finite-difference Γ-point phonons with their ground state (22 atoms, 84 k-points, spin-polarised): 11 min on 16 vCPUs (AMD EPYC).", "r²SCAN+rVV10 single point with Berry-phase polarisation, 34 runs (22 atoms, 240 k-points, spin-polarised): 19 to 97 s each on 16 vCPUs, summing to 34 min.", "HSE06 single point (22 atoms, 32 k-points, spin-polarised): 40 s on 16 vCPUs (AMD EPYC).", "HSE06 DFPT permittivity and Born charges with their ground state (22 atoms, 32 k-points, further k-points of its own for the field's response, spin-polarised): 7.6 min on 32 vCPUs (AMD EPYC).", "PBEsol+U single point, 4 runs (22 atoms, spin-polarised): from 14 s (18 k-points, light settings) to 19 s (36 k-points) on 4 vCPUs (AMD EPYC), summing to 65 s.", "PBEsol+U search for the lowest filling of the orbitals, 2 runs (22 atoms, spin-polarised, light settings): 6 s (8 k-points) and 11 s (12 k-points) on 4 vCPUs (AMD EPYC).", "PBEsol+U relaxation, 3 runs (22 atoms, spin-polarised): from 11 s (32 k-points, 2 steps) to 38 s (36 k-points, 15 steps) on 16 vCPUs (AMD EPYC), summing to 77 s.", "PBEsol+U single point with band energies, 2 runs (22 atoms, 128 k-points, spin-polarised): 27 s (bands at 51 k-points) and 39 s (bands at 110 k-points) on 16 vCPUs (AMD EPYC).", "PBEsol+U DFPT Γ-point phonons, permittivity and Born charges with their ground state (22 atoms, 48 k-points, further k-points of its own for the field's response, spin-polarised): 1.9 min on 16 vCPUs (AMD EPYC).", "Together these used 17 vCPU-hours."]}}